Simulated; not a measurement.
{"formula": "CsB3H8", "space_group": "Cmcm", "property": "effective masses", "method": {"name": "r²SCAN without spin–orbit coupling or phonons, as the bare bands' conductivity masses, averaged over each edge's carriers at 300 K", "program": "The DFT code and BoltzTraP2 26.3.1", "known_error": "We have no test on bands as narrow as its holes', whose masses depend strongly on the functional, and whose real carriers often hop as small polarons, while in our tests the electrons' masses of 12 semiconductors were 8% off HSE06's."}, "notes": ["A carrier's mass is the harmonic mean over directions.", "The distance to the next band is the least at one k-point, among the states within 0.1 eV of the edge.", "Spin–orbit coupling splits a degenerate valence top, and can make the holes' density-of-states mass lighter.", "Coordinates of k are in the reciprocal axes of the conventional cell.", "The remaining notes are on the crystal's structure and ground state.", "The crystal's relaxation began in space group Ama2 with 24 atoms in the primitive cell, and ended within 0.03 Å of the higher symmetry of space group Cmcm.", "The gap in r²SCAN is typically 20 to 30% too narrow, by our tests."], "caution": "Some of these results are doubtful; see the notes after them.", "structure": {"cell": {"a": 7.37, "b": 8.6, "c": 8.83}, "sites": [["Cs", "4c", 0, 0.1777, 0.25], ["B", "4c", 0, 0.6008, 0.25], ["B", "8f", 0, 0.2217, 0.6479], ["H", "8f", 0, 0.3552, 0.5888], ["H", "8g", 0.1366, 0.5244, 0.25], ["H", "16h", 0.1385, 0.1639, 0.6013]], "relaxed_in": "r²SCAN", "starting_structure": "a measured one from the Crystallography Open Database"}, "values": {"electron_mass_mₑ": 1.2, "electron_masses_by_direction_mₑ": {"along b": 0.65, "along c": 1.8, "along a": 2.2}, "electron_density_of_states_mass_mₑ": 1.3, "effective_density_of_conduction_states_at_300_K_per_cm3": 3.6e+19, "conduction_bottom_at": "zone-boundary point k = (0, 1, 0)", "distance_to_the_next_conduction_band_eV": 0.27, "hole_mass_mₑ": 3.5, "hole_masses_by_direction_mₑ": {"along c": 1.7, "along a": 3.9, "along b": 38}, "hole_density_of_states_mass_mₑ": 12, "effective_density_of_valence_states_at_300_K_per_cm3": 1e+21, "valence_top_at": "zone-boundary point k = (0.5, 0.5, 0.5)", "distance_to_the_next_valence_band_eV": 0.0}, "ground_state": {"method": "r²SCAN", "program": "dft", "energy_above_hull_meV_per_atom": 41, "magnetic_order": "none"}, "notes_on_the_results": {"notes": ["The valence band comes within 0.02 eV of its top at the zone-boundary point k = (0, 1, 0) too.", "Two bands meet at the valence top.", "HSE06 puts a band edge in another valley, so the masses may differ from these."]}, "run_times": {"this_property": ["r²SCAN single point with band energies, 6 runs (24 atoms, 32 k-points): from 5 s (bands at 42 k-points) to 18 s (bands at 320 k-points) on 16 vCPUs (AMD EPYC), summing to 71 s.", "r²SCAN single point with band energies (24 atoms, 32 k-points, bands at 1 k-point): 9 s on 4 vCPUs (AMD EPYC).", "BoltzTraP2, band interpolation and Boltzmann transport (24 atoms, 7 bands, 648 irreducible k-points): 19 s on 4 vCPUs (AMD EPYC).", "Together these used 21 vCPU-minutes."]}}